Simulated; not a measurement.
{"formula": "Sc2CoZn16", "space_group": "R3m", "property": "altermagnetism and spin splitting", "method": {"name": "r²SCAN", "program": "dft", "known_error": "Its classing of a given order agreed with a second analysis for all 137 antiferromagnets in our tests, so it is as sure as the calculated order and structure."}, "notes": ["In the calculated order, spins are opposed in all of the Co–Co pairs at 6.59 Å and in none at 8.70 Å. The real crystal's pattern can be another.", "The remaining notes are on the crystal's structure and ground state.", "r²SCAN puts the magnetic metals Cr, Fe and Co too low in energy beside many of their compounds, so one that has been made can seem unstable, most of all where that element is among its competing phases.", "r²SCAN can give a metal moments that are too large, or that the real one lacks, and can choose the wrong order."], "structure": {"cell": {"a": 8.705, "c": 12.808}, "sites": [["Sc", "3a", 0, 0, 0], ["Sc", "3a", 0, 0, 0.3409], ["Co", "3a", 0, 0, 0.5678], ["Zn", "3a", 0, 0, 0.7663], ["Zn", "9b", 0.1619, 0.8381, 0.4982], ["Zn", "9b", 0.1637, 0.8363, 0.1481], ["Zn", "9b", 0.1731, 0.8269, 0.8484], ["Zn", "18c", 0.0376, 0.3706, 0.3311]], "relaxed_in": "r²SCAN", "starting_structure": "a calculated one from the Alexandria database"}, "values": {"is_altermagnet": false, "largest_spin_moment_within_a_sphere_μB": 1.67}, "ground_state": {"method": "r²SCAN", "program": "dft", "energy_above_hull_meV_per_atom": 26, "magnetic_order": "antiferromagnetic"}, "notes_on_the_results": {"notes": ["It isn't an altermagnet, since a translation takes one spin's atoms to the other's, which makes the two spins' bands the same at every k-point. None of the orders that were searched is one."]}}